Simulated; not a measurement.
{"formula": "Hg2CdMnO6", "space_group": "P-1", "property": "orbital make-up of the electronic states", "method": {"name": "r²SCAN+U (U = 1.7 eV on Mn), with Löwdin's projections of the states", "program": "our DFT code", "known_error": "In our tests on eleven compounds of Cr to Ni, VASP's U, which acts on other orbitals than our DFT code's, gave the d states 1 to 9 points more of the valence edge, in one made the lowest empty state another band's, and moved the d states' centre up by up to 0.4 eV and the anion's p down by up to 0.6 in the five where those were compared, while another choice of orbitals often changes a share by 10 to 60% of itself."}, "notes": ["Our DFT code projects the states on free atoms' orbitals, made orthogonal by Löwdin's method, and our own script averages over energy, so counts and shares are approximate.", "A shell's centre is the mean energy of the middle 80% of its filled states, over all its element's atoms, and its marks are the means around their 10% and 90% points. Its count includes its share of the bonds, so a formally empty shell has one too.", "What a shell has below the lowest energy that is counted, as in the 2s bands of N, O and F, is left out, so its count can be short.", "In our tests against measurement (in arXiv:1505.05245 and arXiv:2007.11150), r²SCAN put the d states of Zn and Cd 1.6 to 3.2 eV too high.", "Energies are from the valence-band top, and states are counted down to −12 eV, or −17 for Hg 5d and Cd 4d. A shell may have gaps between its marks, so its centre is a mean and needn't be a level. Weight in a distant band can pull a mark far out, and the centre too.", "The U lowers the filled states of the shell that it acts on and raises the empty ones, so these figures depend on its size.", "The shares of the highest filled and the lowest empty state are means over any states that are degenerate with them. Those within 0.3 eV can differ, since a flatter band nearby can outweigh that state.", "The rest of the states lies in shells that aren't named, such as most elements' outer s, or in no orbital, as between the atoms. Most metals' empty p shells aren't projected on, so their neighbours' counts and shares take in part of that weight.", "These states are calculated without spin–orbit coupling, which would split Hg 5d.", "The remaining notes are on the crystal's structure and ground state.", "In our tests on oxides, the gap in r²SCAN with a U missed measured ones by 0.5 eV on average, and was about as often too wide as too narrow.", "r²SCAN+U can choose the wrong magnetic order, or give one to a crystal that really has none."], "caution": "The crystal's structure or ground state is in some doubt; see the notes after the results.", "structure": {"cell": {"a": 6.904, "b": 7.137, "c": 7.436, "alpha": 75.27, "beta": 67.86, "gamma": 64.21}, "sites": [["Hg", "2i", 0.158, 0.3512, 0.2905], ["Hg", "2i", 0.3394, 0.646, 0.707], ["Cd", "2i", 0.3323, 0.1406, 0.716], ["Mn", "2i", 0.2031, 0.8622, 0.1904], ["O", "2i", 0.0621, 0.0761, 0.669], ["O", "2i", 0.1444, 0.4837, 0.7525], ["O", "2i", 0.2314, 0.0728, 0.0477], ["O", "2i", 0.2764, 0.6737, 0.0656], ["O", "2i", 0.3696, 0.7768, 0.3302], ["O", "2i", 0.4486, 0.1964, 0.3633]], "relaxed_in": "r²SCAN+U (U = 1.7 eV on Mn)", "starting_structure": "a calculated one from the Open Quantum Materials Database"}, "values": {"filled_shells": {"Hg 5d": {"electrons_per_atom": 9.7, "centre_eV": -5.99, "lower_mark_eV": -7.2, "upper_mark_eV": -3.9}, "Cd 4d": {"electrons_per_atom": 9.9, "centre_eV": -7.05, "lower_mark_eV": -7.6, "upper_mark_eV": -5.0}, "Mn 3d": {"electrons_per_atom": 4.8, "centre_eV": -5.0, "lower_mark_eV": -6.4, "upper_mark_eV": -2.0}, "O 2p": {"electrons_per_atom": 4.9, "centre_eV": -3.36, "lower_mark_eV": -6.6, "upper_mark_eV": -1.3}}, "shares_within_0.3_eV_of_the_valence_band_top_percent": {"O 2p": 61, "Mn 3d": 31, "Hg 5d": 2, "Cd 4d": 1, "the rest": 5}, "shares_within_0.3_eV_of_the_conduction_band_bottom_percent": {"O 2p": 53, "Mn 3d": 42, "Hg 5d": 2, "the rest": 4}, "shares_of_the_highest_filled_state_percent": {"O 2p": 62, "Mn 3d": 29, "Hg 5d": 3, "Cd 4d": 2, "the rest": 5}, "shares_of_the_lowest_empty_state_percent": {"O 2p": 50, "Mn 3d": 44, "Hg 5d": 1, "the rest": 5}}, "ground_state": {"method": "r²SCAN+U", "program": "our DFT code", "energy_above_hull_meV_per_atom": 120, "magnetic_order": "antiferromagnetic"}, "notes_on_the_results": {"notes": ["The remaining notes are on the crystal's structure and ground state.", "The electrons with a U may settle in several states, and this is the lowest that a search found in this cell.", "The ground state's band edges weren't searched for again with spin–orbit coupling, so its gap with that may be too wide."]}, "run_times": {"this_property": ["Our DFT code, r²SCAN+U single point with density of states (40 atoms, 75 k-points, 360-point k-mesh for the density of states, spin-polarised): 7.7 min on 16 vCPUs (Intel Xeon)."]}}